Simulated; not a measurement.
{"formula": "AgSeF5", "space_group": "Cc", "property": "spin–orbit splittings at the band edges", "method": {"name": "r²SCAN with spin–orbit coupling", "program": "dft", "known_error": "In our tests on 11 semiconductors with no atom heavier than tellurium, r²SCAN's split-off energies were typically 5% under the measured ones (in Carrier and Wei, arXiv:cond-mat/0403409), while its gaps are usually too narrow, and its spin splittings have had only one test against measurement (Sakano et al., arXiv:1205.3005)."}, "notes": ["The bands, and so the gap, were made self-consistent with spin–orbit coupling, with no atom moved.", "Coordinates of k are in the reciprocal axes of the conventional cell.", "The remaining notes are on the crystal's structure and ground state.", "r²SCAN puts Cu's and Ag's filled d levels too high, so such a compound's gap is typically 1 to 2 eV too narrow, and can close."], "caution": "The crystal's structure or ground state is in some doubt; see the notes after the results.", "structure": {"cell": {"a": 7.794, "b": 6.174, "c": 8.667, "beta": 104.75}, "sites": [["Ag", "4a", 0, 0.0406, 0], ["Se", "4a", 0.0019, 0.4643, 0.7516], ["F", "4a", 0.1029, 0.4163, 0.5998], ["F", "4a", 0.0905, 0.2582, 0.2556], ["F", "4a", 0.2174, 0.3666, 0.8802], ["F", "4a", 0.3134, -0.05, 0.082], ["F", "4a", 0.4385, 0.3338, 0.222]], "relaxed_in": "r²SCAN", "starting_structure": "a calculated one from the Alexandria database"}, "values": {"r²SCAN_gap_without_the_coupling_eV": 4.03, "r²SCAN_gap_with_the_coupling_eV": 3.93, "valence_top_at": "near k = (0.64, 0.42, −0.11)", "conduction_bottom_at": "near k = (0.46, 0.47, 0)", "valence_spin_splitting_meV": 27, "valence_spin_splitting_coefficient_α_eV_Å": 0.15, "conduction_spin_splitting_meV": 12, "conduction_spin_splitting_coefficient_α_eV_Å": 0.15}, "ground_state": {"method": "r²SCAN", "program": "dft", "energy_above_hull_meV_per_atom": 9, "magnetic_order": "none"}, "notes_on_the_results": {"notes": ["Without the coupling, neither edge is a threefold level that lies clear of the other bands, so no split-off energy is given.", "Spins at the valence edge: the band's two branches lie 27 meV apart. The edge lies 0.150 Å⁻¹ from the zone-boundary point k = (0.5, 0.5, 0), where time reversal makes them meet, and 8.2 meV higher than the band there. Near that point they part by 2αk, with a linear coefficient α of 0.15 eV Å roughly along [1 1 −3], 0.08 roughly along [3 −1 1], and next to nothing at right angles to both. The edge's offset is partly in a direction with less splitting, and parts the levels only as 0.092 Å⁻¹ would at the largest α. The spins mix Rashba's pattern with a radial one. Their component along any one axis makes up at most 79% of their squared length, with each direction of k weighted by its splitting squared. Rashba's pattern makes up 49% of the spins' squared length, with the same weights.", "Spins at the conduction edge: the band's two branches lie 12 meV apart. The edge lies 0.040 Å⁻¹ from the zone-boundary point k = (0.5, 0.5, 0), where time reversal makes them meet, and 3.0 meV lower than the band there. Near that point they part by 2αk, with a linear coefficient α of 0.15 eV Å roughly along [3 3 1] and next to nothing across it. The spins keep mostly to one axis, roughly along [1 −2 1]. Their component along it makes up 95% of their squared length, with each direction of k weighted by its splitting squared. The points that are equivalent to it, or nearly, have other axes, and over them all the share is 54%. Rashba's pattern makes up 62% of the spins' squared length, with the same weights.", "The remaining notes are on the crystal's structure and ground state.", "The crystal's relaxation moved far from the starting structure.", "The crystal lies 9 meV per atom above another structure of this formula, one built by analogy with a form of TlTeF₅, in space group Pnma."]}, "run_times": {"this_property": ["r²SCAN+SOC single point with band energies (14 atoms, 48 k-points, with a search for the band edges over many further k-points): 35 s on 16 vCPUs (AMD EPYC)."]}}